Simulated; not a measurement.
{"formula": "SeO2", "space_group": "P4_2/mbc", "property": "relaxed structure and ground state", "method": {"name": "PBE", "program": "dft", "in_general": "The crystal is relaxed with density functional theory in a plane-wave PAW code, using PBE, a GGA functional, with spin. DFT starts from a learned potential's guess (PET-MAD or PET-OMat) where that lies near the starting structure, and from the starting structure too where the guess goes far. A few collinear magnetic orders are tried wherever a moment survives, and the relaxation keeps the starting symmetry unless such an order lowers it. All this is at 0 K, for perfectly ordered crystals, without zero-point energy, spin–orbit coupling, a Hubbard U or long-range dispersion forces."}, "values": {"volume_Å3_per_atom": 16.75, "density_g_per_cm3": 3.67, "formation_energy_eV_per_atom": -0.683, "band_gap_eV": 3.37, "least_direct_gap_eV": 3.7, "magnetic_order": "none"}, "structure": {"cell": {"a": 8.785, "c": 5.208}, "sites": [["Se", "8h", 0.1334, 0.2132, 0], ["O", "8g", 0.3603, 0.8603, 0.25], ["O", "8h", 0.0505, 0.8193, 0]], "relaxed_in": "PBE", "starting_structure": "a measured one from the Crystallography Open Database", "before_relaxation": {"space_group": "P4_2/mbc", "cell": {"a": 8.362, "c": 5.061}, "sites": [["Se", "8h", 0.1337, 0.2102, 0], ["O", "8g", 0.362, 0.862, 0.25], ["O", "8h", 0.0571, 0.8249, 0]]}}, "measured": ["Measured at 286 K: a = 8.362 Å and c = 5.061 Å (Ståhl et al., Zeitschrift für Kristallographie 202, 99, 1992; COD 9008418). The relaxed volume is 13.6% larger. In the measured cell, the relaxed fractional coordinates put every atom within 0.08 Å of its measured place."], "notes_on_the_results": {"notes": ["Relaxed SeO₂: space group P4_2/mbc, 24 atoms in the primitive cell, 16.75 Å³ per atom, 3.67 g/cm³", "Neighbours: Se has 3 O (1 at 1.64 and 2 at 1.84 Å) [SeO₃ trigonal pyramid]. O1 has 2 Se at 1.84 Å (123° apart). O2 has 1 Se at 1.64 Å.", "The strongest bonds, judged by their lengths, form chains, and the shortest contact between those is Se–O at 2.93 Å.", "Formation energy: −0.683 eV per atom, from trigonal Se (space group P3_121) and O₂ molecules.", "Magnetism: no moments survive from a start with parallel spins.", "Band gap (PBE): 3.37 eV, indirect, from Z to M. The least direct gap is 3.70 eV, at M."]}, "run_times": {"this_calculation": ["PBE single point (24 atoms, 24 k-points, spin-polarised): 14 s on 4 vCPUs (AMD EPYC).", "PBE relaxation (24 atoms, 24 k-points, 10 steps): 30 s on 4 vCPUs (AMD EPYC).", "PBE relaxation (24 atoms, 90 k-points, 2 steps): 5 s on 16 vCPUs (AMD EPYC).", "PBE single point with band energies, 2 runs (24 atoms, 24 k-points): 12 s (bands at 7 k-points) and 23 s (bands at 26 k-points) on 4 vCPUs (AMD EPYC).", "Together these used 6.6 vCPU-minutes."]}}